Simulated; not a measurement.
{"material": "amorphous Hf₀.₉Ti₀.₁O₂ on Ga₂AsSb", "family": "amorphous insulators on silicon, germanium and other cubic channels", "design": {"channel": "Ga2AsSb", "host": "Hf", "guest": "Ti", "share": 0.1, "nitrogen": 0}, "what": "one cell of amorphous Hf₀.₉Ti₀.₁O₂", "formula": "Hf30Ti3O66", "method": "Quenched from the melt with the learned potential PET-MAD, which also gave the vibrations, and relaxed with its cell in r²SCAN (our DFT code). The gap with vibrations is from one snapshot, so its difference from the gap at rest is noisy. A gap is at Γ. It passes over one filled level for every 20 anions, and up to as many empty ones that are spread over fewer than ten atoms. The optical permittivity is from r²SCAN in VASP.", "check_against_measurements": {"summary": "This method failed its check, against internal photoemission from one group on 12 channels and photoemission from seven groups on silicon. Between channels, a change in the insulator's conduction edge over the channel's valence edge was 0.68 eV off (root mean square), where 0.5 was allowed and predicting no change gives 0.70. A change of insulator was 0.69 eV off for electrons, against 0.64, and 0.87 for holes, against 0.92. Without silica, both were about twice as far off as predicting no change. Against internal photoemission, the conduction edges of insulators other than silica lay 0.5 eV too low on silicon, on average, and 0.5 eV too high on germanium. Barriers for holes were 0.7 eV too high on average, and Al₂O₃'s and HfO₂'s on silicon 0.9 to 2.3 eV too high. Nine of the alloy channels weren't compared, SiGe among them. The channel's gap, which the barrier for electrons subtracts, is unchecked, as are the density, the permittivity and the bonds.", "properties": {}}, "caveats": ["By our own rule, a cell is partly crystallised if its cations' strongest Bragg peak is over half a perfect crystal's. Glassy ones have 0.15 to 0.4 of it, and some lie between.", "The hybrid's gaps of these glasses can miss those of real films by about 2 eV either way. Silica's is 9.9 eV against a measured 8.9 (Afanas'ev and Stesmans, 2000)."], "quench_ps": 14.7, "partly_crystallised": false, "density_g_cm3": 8.749, "optical_permittivity_zz": 4.365, "gap_ev": {"r2scan": 4.011, "hse06": 5.357, "dielectric_dependent_pbe0": 5.914, "dielectric_dependent_pbe0_with_vibrations": 5.772}, "cations": {"Hf": {"anions_around": 6.733, "median_bond_angstrom": 2.109}, "Ti": {"anions_around": 5.667, "median_bond_angstrom": 1.922}}, "largest_force_left_ev_angstrom": 0.031, "structure_from_learned_potential": {"lattice_angstrom": [[10.785, 0.0, 0.0], [0.0, 10.785, 0.0], [0.0, 0.0, 10.785]], "sites_fractional": [["O", 0.5412, 0.096, 0.9837], ["Hf", 0.2294, 0.1703, 0.6623], ["Hf", 0.5238, 0.0975, 0.1778], ["Hf", 0.734, 0.0412, 0.9891], ["O", 0.0517, 0.1591, 0.7637], ["O", 0.4169, 0.3513, 0.0095], ["O", 0.7716, 0.0563, 0.8026], ["Hf", 0.9192, 0.5756, 0.322], ["Hf", 0.0051, 0.8414, 0.9894], ["Ti", 0.2721, 0.9032, 0.7645], ["O", 0.9662, 0.2472, 0.5394], ["O", 0.0789, 0.949, 0.3774], ["Hf", 0.4455, 0.6731, 0.7057], ["Hf", 0.438, 0.5359, 0.0273], ["O", 0.8297, 0.4343, 0.2261], ["O", 0.5782, 0.2856, 0.7944], ["O", 0.8761, 0.8368, 0.842], ["O", 0.6658, 0.454, 0.4886], ["Hf", 0.5649, 0.3309, 0.6079], ["O", 0.2846, 0.843, 0.3116], ["Hf", 0.0723, 0.1894, 0.9495], ["Hf", 0.2326, 0.6675, 0.2193], ["O", 0.421, 0.2455, 0.2209], ["O", 0.0654, 0.5667, 0.1995], ["O", 0.0317, 0.6561, 0.9188], ["O", 0.7408, 0.9137, 0.3697], ["O", 0.2502, 0.1958, 0.9975], ["O", 0.3755, 0.9769, 0.1229], ["O", 0.0883, 0.0124, 0.0289], ["Hf", 0.7136, 0.5452, 0.108], ["O", 0.3339, 0.5393, 0.6192], ["O", 0.619, 0.9365, 0.1498], ["Hf", 0.7533, 0.8059, 0.206], ["O", 0.8384, 0.345, 0.7242], ["O", 0.6228, 0.7261, 0.7415], ["O", 0.6162, 0.513, 0.9465], ["O", 0.4041, 0.8189, 0.8513], ["Hf", 0.4897, 0.8464, 0.0246], ["O", 0.0507, 0.3176, 0.1086], ["O", 0.8332, 0.4357, 0.9857], ["O", 0.3623, 0.5832, 0.3396], ["O", 0.1631, 0.3673, 0.6061], ["Hf", 0.0719, 0.2455, 0.3787], ["O", 0.8515, 0.917, 0.0817], ["O", 0.1221, 0.849, 0.8235], ["O", 0.0761, 0.5649, 0.6843], ["Hf", 0.6589, 0.0351, 0.49], ["O", 0.8478, 0.0288, 0.5512], ["O", 0.4468, 0.3855, 0.4523], ["Hf", 0.2045, 0.8416, 0.4815], ["O", 0.6972, 0.1721, 0.1442], ["O", 0.1927, 0.1499, 0.2434], ["Hf", 0.5451, 0.5395, 0.3706], ["O", 0.3198, 0.7867, 0.6301], ["O", 0.8859, 0.1678, 0.9899], ["O", 0.1564, 0.6607, 0.4118], ["O", 0.8634, 0.6601, 0.1075], ["O", 0.3066, 0.3061, 0.7766], ["O", 0.2365, 0.3557, 0.3349], ["Hf", 0.0069, 0.5095, 0.0261], ["O", 0.1269, 0.8011, 0.1294], ["O", 0.2142, 0.9834, 0.6169], ["O", 0.8268, 0.5769, 0.7572], ["O", 0.6406, 0.892, 0.9094], ["O", 0.0343, 0.4362, 0.4128], ["Hf", 0.265, 0.3146, 0.1381], ["Hf", 0.4321, 0.2137, 0.8851], ["Hf", 0.1964, 0.9702, 0.1949], ["Ti", 0.7295, 0.453, 0.8261], ["O", 0.3776, 0.7087, 0.0923], ["Hf", 0.8659, 0.1627, 0.6799], ["O", 0.6077, 0.9463, 0.6341], ["O", 0.3235, 0.0665, 0.803], ["Hf", 0.2401, 0.5005, 0.4618], ["O", 0.5422, 0.6649, 0.52], ["Hf", 0.9734, 0.722, 0.7309], ["O", 0.6207, 0.7151, 0.0884], ["Hf", 0.7096, 0.6198, 0.5946], ["O", 0.2088, 0.1614, 0.4763], ["O", 0.711, 0.6323, 0.303], ["Hf", 0.2227, 0.4691, 0.768], ["O", 0.9132, 0.7621, 0.3186], ["O", 0.8794, 0.5711, 0.512], ["O", 0.6039, 0.4977, 0.7055], ["O", 0.5153, 0.0861, 0.3719], ["O", 0.9271, 0.1758, 0.2919], ["O", 0.547, 0.4898, 0.1855], ["Hf", 0.9706, 0.4299, 0.5992], ["O", 0.0948, 0.4007, 0.8931], ["O", 0.2643, 0.5027, 0.1062], ["O", 0.6925, 0.2029, 0.5695], ["Hf", 0.9192, 0.8839, 0.4582], ["Hf", 0.3713, 0.2203, 0.4045], ["Hf", 0.861, 0.2636, 0.1531], ["O", 0.3651, 0.5691, 0.8508], ["O", 0.8154, 0.7847, 0.6133], ["O", 0.4192, 0.1987, 0.5884], ["O", 0.0438, 0.8045, 0.5761], ["Ti", 0.7115, 0.8749, 0.7534]]}, "structure_after_r2scan": {"lattice_angstrom": [[10.497, -0.138, -0.006], [-0.138, 11.012, 0.059], [-0.006, 0.059, 10.763]], "sites_fractional": [["O", 0.5415, 0.1003, 0.9827], ["Hf", 0.2336, 0.1689, 0.6604], ["Hf", 0.5187, 0.0942, 0.1799], ["Hf", 0.7331, 0.0429, 0.9909], ["O", 0.0555, 0.157, 0.7646], ["O", 0.4169, 0.3602, 0.0055], ["O", 0.7824, 0.0455, 0.8044], ["Hf", 0.9218, 0.582, 0.3274], ["Hf", 0.9943, 0.8276, 0.996], ["Ti", 0.2722, 0.907, 0.7643], ["O", 0.9588, 0.2547, 0.5393], ["O", 0.0797, 0.9479, 0.3773], ["Hf", 0.4439, 0.678, 0.7029], ["Hf", 0.4386, 0.5421, 0.028], ["O", 0.8311, 0.4421, 0.2277], ["O", 0.5983, 0.2932, 0.8062], ["O", 0.8705, 0.8188, 0.844], ["O", 0.6685, 0.4494, 0.491], ["Hf", 0.5628, 0.3297, 0.6076], ["O", 0.2875, 0.8425, 0.3113], ["Hf", 0.0714, 0.1762, 0.9514], ["Hf", 0.2305, 0.6725, 0.2201], ["O", 0.4282, 0.2482, 0.2172], ["O", 0.0628, 0.5706, 0.1975], ["O", 0.0354, 0.6502, 0.9196], ["O", 0.7326, 0.9126, 0.3734], ["O", 0.2562, 0.1962, 0.996], ["O", 0.3692, 0.9762, 0.1199], ["O", 0.0829, 0.0092, 0.0318], ["Hf", 0.7227, 0.5542, 0.1052], ["O", 0.3343, 0.5465, 0.613], ["O", 0.6148, 0.938, 0.1485], ["Hf", 0.7474, 0.8098, 0.208], ["O", 0.8415, 0.338, 0.7313], ["O", 0.6252, 0.7197, 0.7472], ["O", 0.6205, 0.5157, 0.947], ["O", 0.4013, 0.821, 0.8501], ["Hf", 0.4833, 0.8474, 0.0254], ["O", 0.0567, 0.3131, 0.1075], ["O", 0.8426, 0.4377, 0.9917], ["O", 0.3615, 0.5809, 0.3346], ["O", 0.163, 0.3666, 0.6069], ["Hf", 0.0648, 0.2541, 0.3807], ["O", 0.848, 0.9208, 0.0822], ["O", 0.1202, 0.8485, 0.8257], ["O", 0.084, 0.5631, 0.6853], ["Hf", 0.6524, 0.0327, 0.4933], ["O", 0.8477, 0.0303, 0.549], ["O", 0.4421, 0.384, 0.4535], ["Hf", 0.2068, 0.8417, 0.482], ["O", 0.6955, 0.1712, 0.1476], ["O", 0.2014, 0.1493, 0.2467], ["Hf", 0.5465, 0.5361, 0.37], ["O", 0.3206, 0.792, 0.6295], ["O", 0.8817, 0.1752, 0.9889], ["O", 0.153, 0.6608, 0.411], ["O", 0.8622, 0.684, 0.0999], ["O", 0.3343, 0.3098, 0.7588], ["O", 0.2341, 0.357, 0.3298], ["Hf", 0.0306, 0.4998, 0.0214], ["O", 0.1224, 0.8029, 0.134], ["O", 0.2207, 0.986, 0.6132], ["O", 0.8339, 0.563, 0.748], ["O", 0.6369, 0.8944, 0.9105], ["O", 0.0345, 0.4408, 0.417], ["Hf", 0.2667, 0.3163, 0.1363], ["Hf", 0.4306, 0.2174, 0.8923], ["Hf", 0.1883, 0.9706, 0.2006], ["Ti", 0.7174, 0.4365, 0.8285], ["O", 0.3687, 0.7081, 0.0875], ["Hf", 0.8645, 0.1628, 0.6789], ["O", 0.6043, 0.9392, 0.636], ["O", 0.3231, 0.07, 0.8055], ["Hf", 0.2357, 0.5004, 0.4592], ["O", 0.5452, 0.6605, 0.5174], ["Hf", 0.9778, 0.7137, 0.7328], ["O", 0.612, 0.7164, 0.0891], ["Hf", 0.7121, 0.617, 0.5998], ["O", 0.1994, 0.1661, 0.4774], ["O", 0.7132, 0.6316, 0.3], ["Hf", 0.2339, 0.4631, 0.7622], ["O", 0.9101, 0.7656, 0.3222], ["O", 0.8832, 0.5759, 0.5141], ["O", 0.5987, 0.4931, 0.706], ["O", 0.5074, 0.0816, 0.3709], ["O", 0.9215, 0.1854, 0.2875], ["O", 0.5481, 0.4932, 0.183], ["Hf", 0.9652, 0.4339, 0.6072], ["O", 0.1081, 0.3938, 0.8887], ["O", 0.2542, 0.5015, 0.0968], ["O", 0.6874, 0.1985, 0.575], ["Hf", 0.9137, 0.8825, 0.4634], ["Hf", 0.3666, 0.2189, 0.3979], ["Hf", 0.8549, 0.2747, 0.1487], ["O", 0.3694, 0.5722, 0.8482], ["O", 0.8146, 0.7835, 0.6139], ["O", 0.4226, 0.1904, 0.5798], ["O", 0.0454, 0.8028, 0.5778], ["Ti", 0.7128, 0.8709, 0.7579]]}, "run_times": ["r²SCAN and HSE06 on the channel's crystal in our DFT code (8 atoms): 91 s on 16 vCPUs (AMD EPYC).", "melt, quench and vibrations of the glass with PET-MAD, 6 runs (99 atoms): 1,401 to 1,451 s each on 4 vCPUs (AMD EPYC).", "r²SCAN relaxation of the glass in our DFT code, 6 runs (99 atoms): 182 to 562 s each on 16 vCPUs (AMD EPYC).", "levels of the glass in our DFT code, once with HSE06 and twice with dielectric-dependent PBE0, 6 runs (99 atoms): 435 to 839 s each on 16 vCPUs (AMD EPYC, Intel Xeon).", "melt and quench of the insulator on the channel with PET-MAD, 10 runs (241 atoms): 654 to 1,699 s each on 16 vCPUs (AMD EPYC, Intel Xeon).", "r²SCAN relaxation of the stack in our DFT code, 10 runs (241 atoms): 310 to 653 s each on 16 vCPUs (AMD EPYC, Intel Xeon)."]}